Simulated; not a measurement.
{"formula": "Sc2Hf3TaN6", "space_group": "C2/m", "property": "optical response and colour of a metal", "method": {"name": "r²SCAN", "program": "dft", "known_error": "In our tests on 21 metals, its reflectance near 633 nm missed the measured one by 4 percentage points in the median, but by 19 to 28 in copper, TiN and AuAl₂, and in an earlier test by 38 in VN."}, "notes": ["The spectrum is that of independent particles, without local fields or spin–orbit coupling. The free electrons' damping isn't calculated, but taken as 0.1 eV. The transitions between bands are smeared by 0.1 eV, and their lifetimes, which would smooth peaks and dips, are left out.", "A reflectance is a flat surface's at normal incidence, and the colour is that of its mirror reflection in daylight. They and ε are means over polarisations. The film is free-standing and has that mean ε, and the sunlight is AM1.5G. The sphere is far smaller than the wavelength, and a value for a range is a mean over photon energy.", "The lowest plasmon is taken as the first energy at which ε₁ rises through zero with an ε₂ under 2, or under 5 if that zero is sharp. The strongest peak of energy loss can lie far higher."], "values": {"unscreened_plasma_energy_of_free_electrons_eV": 5.91, "least_unscreened_plasma_energy_over_polarisations_eV": 4.86, "polarisation_of_plasmon_and_onset": "in the direction in which the crystal conducts best", "lowest_plasmon_eV": 3.11, "interband_onset_eV": null, "width_of_clear_window_above_plasmon_eV": 0.2, "reflectance_percent": {"450 nm": 71, "550 nm": 86, "633 nm": 89, "650 nm": 89}, "permittivity_at_633_nm": {"ε1": -14, "ε2": 3.4}, "interband_ε2": {"0.5 eV": 43, "0.75 eV": 111, "1 eV": 45, "1.25 eV": 17, "1.5 eV": 8.3, "2 eV": 2.8, "3 eV": 0.98, "5 eV": 4.0}, "plasmonic_quality_−ε1/ε2_at_633_nm": 4.1, "colour_CIELAB": {"L*": 94, "a*": -3, "b*": 12, "C*": 12}, "sunlight_absorbed_by_an_opaque_piece_percent": 18, "daylight_through_a_10_nm_film_percent": 62, "width_of_hyperbolic_range_eV": 0.09, "absorption_of_a_small_sphere_in_water_um2_per_um3": {"400 to 700 nm": 62, "700 to 1350 nm": 1.5}, "mean_interband_ε2_from_800_to_2500_nm": 48}, "structure": {"cell": {"a": 5.496, "b": 9.533, "c": 5.481, "beta": 109.61}, "sites": [["Sc", "4g", 0, 0.1662, 0], ["Hf", "2c", 0, 0, 0.5], ["Hf", "4h", 0, 0.3317, 0.5], ["Ta", "2b", 0, 0.5, 0], ["N", "4i", 0.2508, 0, 0.2552], ["N", "8j", 0.2498, 0.3332, 0.2488]], "relaxed_in": "r²SCAN", "starting_structure": "a calculated one from the Alexandria database"}, "ground_state": {"method": "r²SCAN", "program": "dft", "energy_above_hull_meV_per_atom": 59, "magnetic_order": "none"}, "notes_on_the_results": {"notes": ["The free electrons' plasma energy is 5.91 eV (7.2 at 44° from c, 5.4 along b and 4.9 at 24° from a). The plasmon is given for light polarised in the direction in which the crystal conducts best. With the transitions between bands, the lowest plasmon lies at 3.11 eV, where that polarisation's ε₁ rises through zero and ε₂, with the free electrons' part, is 1.0.", "Up to 8 eV, the mean ε₂ of the transitions between bands has a local peak of 117 at 0.8 eV. For light polarised in the direction in which the crystal conducts best, the ε₂ of the transitions between bands is already over 1 at 0.3 eV, the lowest energy that is looked at, so no onset is given. But it falls under 1 higher up. Counting only energies below 5 eV, it stays there longest from 2.49 eV, and that stretch ends at 3.31 eV. It stays under 1 from the plasmon up to 3.31 eV, which is a clear window of 0.20 eV.", "At 633 nm, depending on the polarisation, the reflectance runs from 88 to 91%, a contrast of 4 points by the unrounded values.", "Between 0.5 and 5 eV, a small sphere of it in water absorbs with its most prominent peak at 2.72 eV, where its cross-section for each volume is 191 μm² per μm³ and ε is −3.5 + 1.4i for the polarisation that absorbs most. The sphere's plasmon needs ε₁ near −3.5 and a small ε₂.", "From 0.56 eV to 0.65 eV the crystal is hyperbolic: ε₁ is negative for one polarisation and positive for another, and in both larger in size than ε₂. The loss matters least at 0.60 eV, where ε is −152 + 74i at 39° from c and 66 + 45i at 20° from a. Its lower end is set by the positive ε₁, and just beyond it ε is 30 + 31i at 18° from a. Its upper end is set by the positive ε₁, and just beyond it ε is 96 + 96i at 21° from a."]}, "run_times": {"this_property": ["r²SCAN single point with independent-particle optics (12 atoms, 8×8×8 k-mesh, 150 bands, k·p interpolation between the k-points): 96 s on 16 vCPUs (AMD EPYC)."]}}